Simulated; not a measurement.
{"formula": "AgSbO3", "space_group": "R-3", "property": "Bader charges", "method": {"name": "r²SCAN, with Bader's analysis of the density", "program": "our DFT code", "known_error": "In our tests on over 100 crystals, our DFT code's and VASP's mean charges of an element differed by 0.01 e in the median, and by about 0.3 e at most, in perchlorates, where our DFT code's match a calculation with all the electrons."}, "notes": ["A Bader charge is not an oxidation state: in a salt it's usually smaller, and in an alloy it also counts how the atoms share the space.", "Our own script averages the atoms' charges, and gives any maximum of the density on a bond between two like atoms of a non-metal or metalloid to those atoms.", "The values leave out spin–orbit coupling.", "The remaining notes are on the crystal's structure and ground state.", "A real form can lie above another if it is made at high pressure or temperature. DFT can also misrank two forms, as r²SCAN puts rutile above anatase, and hcp Co above bcc.", "r²SCAN puts Cu's and Ag's filled d levels too high, so such a compound's gap is typically 0.8 to 1.5 eV too narrow, and can close."], "values": {"mean_charges_e": {"Ag": 0.72, "Sb": 3.01, "O": -1.24}, "mean_basin_volumes_Å3": {"Ag": 18.7, "Sb": 9.3, "O": 13.7}}, "structure": {"cell": {"a": 5.341, "c": 16.773}, "sites": [["Ag", "6c", 0, 0, 0.1392], ["Sb", "6c", 0, 0, 0.3371], ["O", "18f", 0.0068, 0.3883, 0.9333]], "relaxed_in": "r²SCAN", "starting_structure": "a calculated one from the Materials Project"}, "ground_state": {"method": "r²SCAN", "program": "our DFT code", "energy_above_hull_meV_per_atom": 19, "magnetic_order": "none"}, "notes_on_the_results": {"notes": ["The remaining notes are on the crystal's structure and ground state.", "The crystal lies 19 meV per atom above another structure of this formula, a measured one (COD 4336321) in space group Fd-3m."]}, "run_times": {"this_property": ["Our DFT code, r²SCAN single point with Bader charges (10 atoms, 320 k-points): 10 s on 4 vCPUs (AMD EPYC)."]}}